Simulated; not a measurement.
{"formula": "Ba2ZrRuO6", "space_group": "Fm-3m", "property": "dilute substitutional solute", "of": {"solute": "Cu"}, "method": {"name": "r²SCAN supercell, relaxed in a fixed cell and corrected for its strain", "program": "dft", "known_error": "In pure non-magnetic metals, plain r²SCAN missed 22 measured heats of solution by 0.13 eV on average and up to 0.5, 32 changes of volume by 0.6 Å³ and up to 3.8, with transition metals' the worst, and 18 bindings with a vacancy by 0.07 eV and up to 0.2, and all three heats at saturation were 0.3 to 0.7 eV too high; no compound was checked; no magnet was checked in this functional."}, "notes": ["The remaining notes are on the crystal's structure and ground state.", "Without a U, r²SCAN can turn an insulating oxide or halide with moments into a metal.", "r²SCAN can give a metal moments that are too large, or that the real one lacks, and can choose the wrong order."], "caution": "Some of these results are doubtful; see the notes after them.", "structure": {"cell": {"a": 8.195}, "sites": [["Ba", "8c", 0.25, 0.25, 0.25], ["Zr", "4a", 0, 0, 0], ["Ru", "4b", 0.5, 0.5, 0.5], ["O", "24e", 0.2554, 0, 0]], "relaxed_in": "r²SCAN", "starting_structure": "a calculated one from the Alexandria database"}, "values": {"replaces": "Zr", "heat_of_solution_from_its_element_eV": -1.4, "chemical_potential_of_the_replaced_atom_for_that_heat_from_its_element_eV": -9.59, "heat_of_solution_at_saturation_eV": -0.41, "change_of_volume_Å3_per_solute_atom": -0.8, "solute_moment_μB": 0.2}, "ground_state": {"method": "r²SCAN", "program": "dft", "energy_above_hull_meV_per_atom": 0, "magnetic_order": "ferromagnetic"}, "notes_on_the_results": {"notes": ["One atom of Cu took the place of one of Zr or Ru or Ba or O in a ferromagnetic supercell of 60 atoms that repeats every 10.0 Å, and the atoms were relaxed in the fixed cell. Each of four unlike sites was calculated.", "Its heat of solution on Zr is −1.40 eV, counted from fcc Cu (space group Fm-3m), so dissolving it gives off heat. That is for the growth of the host that favours the solute most, with a chemical potential, counted from the element at 0 K, of −9.59 eV for Zr, in equilibrium with O₂ gas at 1000 K and 1 bar, solid BaZrO₃ from the Materials Project, solid Ba₄ZrRu₃O₁₂ from the Materials Project and solid Ba₅Ru₃O₁₂ (structure by analogy). The heat would be −0.28 eV on Ru, 1.44 eV on Ba and 4.91 eV on O, in the growth that favours each. So those differences needn't be site preferences. The Cu prefers the site of Zr to that of Ru by 1.12 eV where the host is grown poorest in Zr or Ru or Ba or O. At saturation the heat on Zr is −0.41 eV, with chemical potentials, counted from the elements at 0 K, of 0.00 eV for Cu and −8.60 eV for Zr, in equilibrium with solid BaZrO₃ from the Materials Project, solid Ba₄ZrRu₃O₁₂ from the Materials Project and solid Ba₃CuRu₂O₉ from the Materials Project. With little or no cost even then, it may dissolve far beyond the dilute limit, or form a compound that isn't listed.", "With the Cu on Zr, relaxing moves the nearest atoms: 6 O by 0.09 Å outwards. The Cu stays on the site, and as nearest neighbours has 6 O at 2.19 Å. By the cell's stress and the host's bulk modulus, each atom of Cu would shrink the crystal by 0.8 Å³, or 6% of a mean atom's volume. The Cu has a moment of 0.24 μB, along the host's. It changes the crystal's net moment by +3.00 μB.", "On Ru the Cu would change the volume by +3.4 Å³, has a moment of 0.77 μB along the host's, and has 6 O at 2.03 to 2.12 Å. On Ba it would change the volume by −4.0 Å³, ends 1.18 Å off the site, has a moment of 0.21 μB along the host's, and has 4 O at 2.17 Å. On O it would change the volume by +13.7 Å³, ends 1.03 Å off the site, has next to no moment, and has 2 O at 2.02 to 2.18 Å and 1 Ru at 2.31 Å.", "No site between the atoms was calculated. Each cell was relaxed again after the Cu had been pushed 0.3 Å off its place, so that no symmetry could hold it. That lowered the cell's energy by 0.52 eV for the lone Cu on O, and the results above are for that form. A lower form may still have been missed. Zero-point motion and the entropy of vibrations are left out.", "The remaining notes are on the crystal's structure and ground state.", "The Ru ions lie on a symmetry axis and, by a rough count from the net moment, may have their d level partly filled. Uniform strains that split it led to no clearly lower state, but no run started from a Jahn–Teller distortion that alternates from ion to ion. So r²SCAN could have missed a gap that needs such a distortion, or an order of the orbitals or charges.", "The ground state leaves out spin–orbit coupling, which is strong on Ru, and can change or remove the moments, and with them the order and any gap."]}, "run_times": {"this_property": ["Choice of a supercell: 2 s on 16 vCPUs (Intel Xeon).", "r²SCAN single point, 3 runs (10 atoms, 1,152 k-points, spin-polarised): 2.4 to 3.2 min each on 4 vCPUs (Intel Xeon), summing to 8.1 min.", "r²SCAN single point, 15 runs (60 atoms, spin-polarised): from 29 s (3×3×3 k-mesh) to 36 min (192 k-points) on 16 vCPUs, summing to 88 min.", "r²SCAN relaxation in a fixed cell, 13 runs (60 atoms, 3×3×3 k-mesh, spin-polarised): from 32 s (5 steps) to 7.0 min (18 steps) on 16 vCPUs, summing to 40 min.", "Together these used 35 vCPU-hours.", "Its runs, timed or not, include those on the perfect crystal, but not any shared ones behind its elements' energies and its competing phases."]}}